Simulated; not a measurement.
{"formula": "NiCoSe4", "space_group": "C2/m", "property": "orbital make-up of the electronic states", "method": {"name": "r²SCAN+rVV10, with Löwdin's projections of the states", "program": "our DFT code", "known_error": "In our tests on 61 crystals, our DFT code and VASP agreed within 0.05 eV on a centre and 1 point on a share nine times in ten, but another choice of orbitals often changes a share by 10 to 60% of itself, and typically moves a centre by 0.1 eV, or by 0.3 for an early metal's d and 0.7 for a metal's p."}, "notes": ["Our DFT code projects the states on free atoms' orbitals, made orthogonal by Löwdin's method, and our own script averages over energy, so counts and shares are approximate.", "A shell's centre is the mean energy of the middle 80% of its filled states, over all its element's atoms, and its marks are the means around their 10% and 90% points. Its count includes its share of the bonds, so a formally empty shell has one too.", "Energies are from the Fermi level, and states are counted down to −12 eV, or −17 for Se 4p. A shell may have gaps between its marks, so its centre is a mean and needn't be a level. Weight in a distant band can pull a mark far out, and the centre too.", "Densities of states are of both spins, and are converged to about 5%, except beside narrow peaks and in dips. Those at the Fermi level are averaged over about 0.1 eV, so beside a steep edge they take in its tail.", "The rest of the states lies in shells that aren't named, such as most elements' outer s, or in no orbital, as between the atoms. Most metals' empty p shells aren't projected on, so their neighbours' counts and shares take in part of that weight.", "These states are calculated without spin–orbit coupling, which would split Se 4p."], "structure": {"cell": {"a": 11.712, "b": 3.52, "c": 6.1, "beta": 121.41}, "sites": [["Ni", "2a", 0, 0, 0], ["Co", "2d", 0, 0.5, 0.5], ["Se", "4i", 0.1214, 0, 0.4581], ["Se", "4i", 0.3791, 0, 0.0492]], "relaxed_in": "r²SCAN+rVV10", "starting_structure": "a calculated one from the Alexandria database"}, "values": {"filled_shells": {"Ni 3d": {"electrons_per_atom": 8.6, "centre_eV": -2.7, "lower_mark_eV": -4.4, "upper_mark_eV": -1.5}, "Co 3d": {"electrons_per_atom": 7.7, "centre_eV": -1.74, "lower_mark_eV": -3.9, "upper_mark_eV": -0.6}, "Se 4p": {"electrons_per_atom": 4.3, "centre_eV": -3.54, "lower_mark_eV": -5.9, "upper_mark_eV": -0.8}}, "states_at_the_fermi_level_per_eV_per_atom": 0.34, "mean_states_per_eV_per_atom_in_ranges_from_the_fermi_level": {"−1.5 to 0 eV": 0.96, "−0.3 to 0 eV": 0.48, "0 to 0.3 eV": 0.28, "0 to 1.5 eV": 0.45}, "shares_at_the_fermi_level_percent": {"Se 4p": 68, "Co 3d": 19, "Ni 3d": 8, "the rest": 4}, "states_at_the_fermi_level_per_eV_per_atom_of_its_element": {"Ni 3d": 0.17, "Co 3d": 0.4, "Se 4p": 0.35}}, "ground_state": {"method": "r²SCAN+rVV10", "program": "our DFT code", "energy_above_hull_meV_per_atom": 14, "magnetic_order": "none"}, "notes_on_the_results": {"notes": ["Within 1.5 eV of the Fermi level the density of states, per eV and atom and averaged over about 0.1 eV, is highest (1.45) at −1.15 eV. Within 1.5 eV of the Fermi level it is lowest (0.24) at +0.25 eV."]}, "run_times": {"this_property": ["Our DFT code, r²SCAN+rVV10 single point with density of states (6 atoms, 847 k-points, 5,200-point k-mesh for the density of states): 31 s on 16 vCPUs (AMD EPYC)."]}}